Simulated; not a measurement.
{"formula": "Cr2AlC", "space_group": "R3m", "property": "orbital make-up of the electronic states", "method": {"name": "r²SCAN, with Löwdin's projections of the states", "program": "our DFT code", "known_error": "In our tests on 61 crystals, our DFT code and VASP agreed within 0.05 eV on a centre and 1 point on a share nine times in ten, but another choice of orbitals often changes a share by 10 to 60% of itself, and typically moves a centre by 0.1 eV, or by 0.3 for an early metal's d and 0.7 for a metal's p."}, "notes": ["Our DFT code projects the states on free atoms' orbitals, made orthogonal by Löwdin's method, and our own script averages over energy, so counts and shares are approximate.", "A shell's centre is the mean energy of the middle 80% of its filled states, over all its element's atoms, and its marks are the means around their 10% and 90% points. Its count includes its share of the bonds, so a formally empty shell has one too.", "Energies are from the Fermi level, and states are counted down to −17 eV. A shell may have gaps between its marks, so its centre is a mean and needn't be a level. Weight in a distant band can pull a mark far out, and the centre too.", "Densities of states are of both spins, and are converged to about 5%, except beside narrow peaks and in dips. Those at the Fermi level are averaged over about 0.1 eV, so beside a steep edge they take in its tail.", "The rest of the states lies in shells that aren't named, such as most elements' outer s, or in no orbital, as between the atoms. Most metals' empty p shells aren't projected on, so their neighbours' counts and shares take in part of that weight.", "The remaining notes are on the crystal's structure and ground state.", "r²SCAN puts the magnetic metals Cr, Fe and Co too low in energy beside many of their compounds, so one that has been made can seem unstable, most of all where that element is among its competing phases.", "r²SCAN can give a metal moments that are too large, or that the real one lacks, and can choose the wrong order."], "caution": "The crystal's structure or ground state is in some doubt; see the notes after the results.", "structure": {"cell": {"a": 2.847, "c": 19.235}, "sites": [["Cr", "3a", 0, 0, 0], ["Cr", "3a", 0, 0, 0.2192], ["Al", "3a", 0, 0, 0.4424], ["C", "3a", 0, 0, 0.6099]], "relaxed_in": "r²SCAN", "starting_structure": "a calculated one from the Alexandria database"}, "values": {"filled_shells": {"Cr 3d": {"electrons_per_atom": 5.1, "centre_eV": -2.6, "lower_mark_eV": -6.4, "upper_mark_eV": -0.5}, "Al 3p": {"electrons_per_atom": 2.2, "centre_eV": -3.84, "lower_mark_eV": -7.8, "upper_mark_eV": -1.5}, "C 2p": {"electrons_per_atom": 3.2, "centre_eV": -5.0, "lower_mark_eV": -6.7, "upper_mark_eV": -3.0}}, "states_at_the_fermi_level_per_eV_per_atom": 0.42, "mean_states_per_eV_per_atom_in_ranges_from_the_fermi_level": {"−1.5 to 0 eV": 0.65, "−0.3 to 0 eV": 0.53, "0 to 0.3 eV": 0.41, "0 to 1.5 eV": 0.71}, "shares_at_the_fermi_level_percent": {"Cr 3d": 89, "C 2p": 5, "Al 3p": 3, "the rest": 3}, "states_at_the_fermi_level_per_eV_per_atom_of_its_element": {"Cr 3d": 0.76, "Al 3p": 0.056, "C 2p": 0.079}}, "ground_state": {"method": "r²SCAN", "program": "our DFT code", "energy_above_hull_meV_per_atom": 18, "magnetic_order": "antiferromagnetic"}, "notes_on_the_results": {"notes": ["Within 1.5 eV of the Fermi level the density of states, per eV and atom and averaged over about 0.1 eV, is highest (1.10) at +1.05 eV. Within 1.5 eV of the Fermi level it is lowest (0.36) at +0.35 eV.", "The remaining notes are on the crystal's structure and ground state.", "The crystal lies 18 meV per atom above another structure of this formula, one from the Materials Project in space group P6_3/mmc.", "In its magnetic order, a distortion strains the crystal by up to 0.8% and shifts atoms by up to 0.03 Å, which is averaged out in the structure that is given."]}, "run_times": {"this_property": ["Our DFT code, r²SCAN single point with density of states (8 atoms, 576 k-points, 3,220-point k-mesh for the density of states, spin-polarised): 41 s on 16 vCPUs (AMD EPYC)."]}}